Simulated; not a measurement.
{"formula": "SrCu2In2", "space_group": "C2/m", "property": "orbital make-up of the electronic states", "method": {"name": "r²SCAN, with Löwdin's projections of the states", "program": "our DFT code", "known_error": "In our tests on 61 crystals, our DFT code and VASP agreed within 0.05 eV on a centre and 1 point on a share nine times in ten, but another choice of orbitals often changes a share by 10 to 60% of itself, and typically moves a centre by 0.1 eV, or by 0.3 for an early metal's d and 0.7 for a metal's p."}, "notes": ["Our DFT code projects the states on free atoms' orbitals, made orthogonal by Löwdin's method, and our own script averages over energy, so counts and shares are approximate.", "A shell's centre is the mean energy of the middle 80% of its filled states, over all its element's atoms, and its marks are the means around their 10% and 90% points. Its count includes its share of the bonds, so a formally empty shell has one too.", "Energies are from the Fermi level, and states are counted down to −12 eV, or −17 for In 5s and In 5p. A shell may have gaps between its marks, so its centre is a mean and needn't be a level. Weight in a distant band can pull a mark far out, and the centre too.", "Densities of states are of both spins, and are converged to about 5%, except beside narrow peaks and in dips. Those at the Fermi level are averaged over about 0.1 eV, so beside a steep edge they take in its tail.", "The rest of the states lies in shells that aren't named, such as most elements' outer s, or in no orbital, as between the atoms. Most metals' empty p shells aren't projected on, so their neighbours' counts and shares take in part of that weight.", "The empty d shell of Sr is projected on for the shares, and not for the counts.", "The d shell of Sr is wide enough to take in part of the neighbours' states, so its weight at the Fermi level can be too high.", "These states are calculated without spin–orbit coupling, which would split In 5p."], "values": {"filled_shells": {"Cu 3d": {"electrons_per_atom": 9.8, "centre_eV": -3.12, "lower_mark_eV": -3.8, "upper_mark_eV": -2.4}, "In 5s": {"electrons_per_atom": 1.4, "centre_eV": -5.46, "lower_mark_eV": -7.9, "upper_mark_eV": -1.4}, "In 5p": {"electrons_per_atom": 2.6, "centre_eV": -2.43, "lower_mark_eV": -5.9, "upper_mark_eV": -0.3}}, "states_at_the_fermi_level_per_eV_per_atom": 0.54, "mean_states_per_eV_per_atom_in_ranges_from_the_fermi_level": {"−1.5 to 0 eV": 0.45, "−0.3 to 0 eV": 0.55, "0 to 0.3 eV": 0.45, "0 to 1.5 eV": 0.37}, "shares_at_the_fermi_level_percent": {"In 5p": 54, "Sr 4d": 19, "Cu 3d": 8, "In 5s": 6, "the rest": 12}, "states_at_the_fermi_level_per_eV_per_atom_of_its_element": {"Sr 4d": 0.52, "Cu 3d": 0.11, "In 5s": 0.081, "In 5p": 0.73}}, "structure": {"cell": {"a": 10.794, "b": 4.326, "c": 5.025, "beta": 105.77}, "sites": [["Sr", "2a", 0, 0, 0], ["Cu", "4i", 0.265, 0, 0.8771], ["In", "4i", 0.3452, 0, 0.4223]], "relaxed_in": "r²SCAN", "starting_structure": "a calculated one from the Alexandria database"}, "ground_state": {"method": "r²SCAN", "program": "our DFT code", "energy_above_hull_meV_per_atom": 83, "magnetic_order": "none"}, "notes_on_the_results": {"notes": ["Within 1.5 eV of the Fermi level the density of states, per eV and atom and averaged over about 0.1 eV, is highest (0.57) at −1.15 eV. Within 1.5 eV of the Fermi level it is lowest (0.27) at the upper end of that range."]}, "run_times": {"this_property": ["Our DFT code, r²SCAN single point with density of states, 2 runs (5 atoms, 648 k-points, 4,046-point k-mesh for the density of states): 39 to 56 s each on 16 vCPUs (Intel Xeon).", "Of these, the runs added for the analysis of the shells (methods run: r²SCAN) used 15 vCPU-minutes.", "Of these, the runs added for the analysis of the Fermi level (methods run: r²SCAN) used 10 vCPU-minutes.", "A calculation may also rest on runs that weren't added for it."]}}